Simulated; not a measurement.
{"formula": "TaW4Si10", "space_group": "I4/mmm", "property": "Bader charges", "method": {"name": "r²SCAN, with Bader's analysis of the density", "program": "our DFT code", "known_error": "In our tests on over 100 crystals, our DFT code's and VASP's mean charges of an element differed by 0.01 e in the median, and by about 0.3 e at most, in perchlorates, where our DFT code's match a calculation with all the electrons."}, "notes": ["Sites are numbered by element in the order of the structure's list, and are given only where an element's atoms differ by 0.05 e or more.", "A Bader charge is not an oxidation state: in a salt it's usually smaller, and in an alloy it also counts how the atoms share the space.", "Our own script averages the atoms' charges, and gives any maximum of the density on a bond between two like atoms of a non-metal or metalloid to those atoms.", "Electrons between the atoms, as in an electride, count as an atom's unless the density has a maximum there.", "The values leave out spin–orbit coupling."], "structure": {"cell": {"a": 3.219, "c": 39.403}, "sites": [["Ta", "2a", 0, 0, 0], ["W", "4e", 0, 0, 0.2005], ["W", "4e", 0, 0, 0.3984], ["Si", "4e", 0, 0, 0.0682], ["Si", "4e", 0, 0, 0.134], ["Si", "4e", 0, 0, 0.2668], ["Si", "4e", 0, 0, 0.3323], ["Si", "4e", 0, 0, 0.4654]], "relaxed_in": "r²SCAN", "starting_structure": "a calculated one from the Materials Project"}, "values": {"mean_charges_e": {"Ta": 0.91, "W": 0.12, "Si": -0.14}, "charges_of_unlike_sites_e": {"Si1": -0.13, "Si2": -0.07, "Si3": -0.06, "Si4": -0.05, "Si5": -0.38}, "mean_basin_volumes_Å3": {"Ta": 13.5, "W": 15.3, "Si": 13.0}}, "ground_state": {"method": "r²SCAN", "program": "our DFT code", "energy_above_hull_meV_per_atom": 16, "magnetic_order": "none"}, "run_times": {"this_property": ["Our DFT code, r²SCAN single point with Bader charges (15 atoms, 484 k-points): 61 s on 4 vCPUs (AMD EPYC)."]}}